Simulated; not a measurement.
{"formula": "Sr3Be2O5", "space_group": "P2_1/c", "property": "band gap", "method": {"name": "HSE06, without phonons or spin–orbit coupling, but for the values that name the coupling", "program": "dft", "known_error": "In our tests on four oxides of alkali or alkaline-earth metals to which it gave over 4 eV, HSE06 was 1.0 to 1.7 eV narrower than the measured band gap."}, "notes": ["Coordinates of k are in the reciprocal axes of the conventional cell.", "In hindsight, the tests on four oxides probably overstate HSE06's error by about a fifth, since for Li₂O and CaO they set its indirect gap against a measured one that is probably direct. With its direct gaps for those two, HSE06 is about 0.8 to 1.35 eV too narrow."], "values": {"band_gap_eV": 5.45, "gap_type": "indirect", "valence_top_at": "zone-boundary point k = (0.5, 0, 0)", "conduction_bottom_at": "Γ", "least_direct_gap_eV": 5.52, "least_direct_gap_at": "Γ", "band_gap_with_spin_orbit_eV": 5.45}, "structure": {"cell": {"a": 3.715, "b": 9.599, "c": 7.902, "beta": 99.15}, "sites": [["Sr", "2a", 0, 0, 0], ["Sr", "4e", 0.4299, 0.1811, 0.6572], ["Be", "4e", 0.131, 0.6066, 0.1447], ["O", "2c", 0, 0, 0.5], ["O", "4e", 0.0087, 0.7396, 0.6217], ["O", "4e", 0.422, 0.5599, 0.2961]], "relaxed_in": "r²SCAN", "starting_structure": "a calculated one from the Open Quantum Materials Database"}, "ground_state": {"method": "r²SCAN", "program": "dft", "energy_above_hull_meV_per_atom": 3, "band_gap_eV": 4.54, "magnetic_order": "none"}, "notes_on_the_results": {"notes": ["Spin–orbit coupling doesn't change the gap in r²SCAN on this structure, and so is taken not to change HSE06's."]}, "run_times": {"this_property": ["HSE06 single point with band energies (20 atoms, 20 k-points, bands at 6 k-points): 17 s on 16 vCPUs (AMD EPYC).", "r²SCAN+SOC single point with band energies (20 atoms, 36 k-points, with a search for the band edges over many further k-points): 13 s on 16 vCPUs (AMD EPYC).", "Together these used 8.0 vCPU-minutes.", "Of these, the runs added for a study of the band edges with spin–orbit coupling (methods run: r²SCAN+SOC) used 3.5 vCPU-minutes.", "A calculation may also rest on runs that weren't added for it."]}}